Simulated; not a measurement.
{"formula": "Rb2(AsF6)Br", "space_group": "C2/m", "property": "relaxed structure and formation energy", "method": {"name": "r²SCAN", "program": "dft", "known_error": "On oxides and halides in our tests, it missed measured formation enthalpies by 0.07 eV per atom and volumes by 1% on average. Its competing phases and elements may have used any of our builds. Put on one zero, their energies agreed within 0.13 meV per atom in nine of ten, but about one magnetic run in fifty ended in another state."}, "notes": ["A learned potential took the relaxation's first steps, and DFT finished it. No distortion of lower symmetry was looked for, except any that an order of spins or orbitals brings, so the crystal may be unstable against one.", "The hull is built from a list of measured and predicted phases of these elements, in the same method. Most of those were relaxed by a learned potential and then loosely by DFT, which in a few left the potential's cell as it was.", "A label such as F1 counts that element's sites, in the structure's order.", "Our list of phases has no other structure of this formula, so none was compared.", "The gap of a halide in r²SCAN is typically 25 to 35% too narrow, by our tests."], "values": {"formation_energy_eV_per_atom": -2.497, "energy_above_hull_meV_per_atom": 24, "cohesive_energy_eV_per_atom": 3.59, "band_gap_eV": 3.49, "gap_is_direct": false, "least_direct_gap_eV": 3.58, "density_g_per_cm3": 3.51, "volume_Å3_per_atom": 20.81, "magnetic_order": "none", "dimensions_of_bonding": 3, "is_polar": false, "nearest_neighbours_Å": {"As–F": 1.73, "Rb–F": 2.96, "Rb–Br": 3.58}, "neighbours": {"Rb": "6 F (2 at 2.96, 2 at 2.99 and 2 at 3.14 Å) and 3 Br (2 at 3.58 and 1 at 3.63 Å) [3 more F at 3.74 to 3.81 Å]", "As": "6 F (4 at 1.73 and 2 at 1.75 Å) [AsF₆ octahedron]", "Br": "6 Rb (4 at 3.58 and 2 at 3.63 Å)", "F1": "1 As at 1.75 Å and 2 Rb at 2.96 Å", "F2": "1 As at 1.73 Å and 2 Rb at 2.99 and 3.14 Å"}, "shortest_distances_of_other_pairs_Å": {"Rb–As": 3.88}, "lowest_mixture_of_other_formulas": [{"formula": "RbAsF6", "space_group": "R-3", "share_of_atoms": 0.8, "formation_energy_eV_per_atom": -2.654, "structure_is_from": "the Materials Project"}, {"formula": "RbBr", "space_group": "Fm-3m", "share_of_atoms": 0.2, "formation_energy_eV_per_atom": -1.989, "structure_is_from": "the Materials Project"}], "energy_above_that_mixture_meV_per_atom": 24}, "structure": {"cell": {"a": 9.827, "b": 5.293, "c": 8.491, "beta": 109.56}, "sites": [["Rb", "4i", 0.2359, 0, 0.7134], ["As", "2a", 0, 0, 0], ["Br", "2d", 0, 0.5, 0.5], ["F", "4i", 0.1221, 0, 0.2046], ["F", "8j", 0.1005, 0.2321, 0.9454]], "relaxed_in": "r²SCAN", "before_relaxation": {"source": "a calculated one from the Alexandria database", "space_group": "C2/m", "cell": {"a": 10.388, "b": 5.505, "c": 8.129, "beta": 112.65}, "sites": [["Rb", "4i", 0.2256, 0, 0.6996], ["As", "2a", 0, 0, 0], ["Br", "2d", 0, 0.5, 0.5], ["F", "4i", 0.1122, 0, 0.2307], ["F", "8j", 0.1042, 0.2273, 0.9585]]}}, "notes_on_the_results": {"notes": ["The formation energy is relative to bcc Rb, black As (not its usual form), solid Br₂ and F₂ molecules.", "No moments survive from a start with parallel spins.", "The band gap is indirect, from a point near k = (1, 0.34, −0.5) to Γ. The least direct gap lies at Γ. Here k is in the reciprocal axes of the conventional cell."]}, "run_times": {"relaxation_and_ground_state": ["The learned potential PET-MAD, first guess at the structure, which DFT may not use (10 atoms): 12 s on 4 vCPUs (AMD EPYC).", "r²SCAN single point, 2 runs (10 atoms): 8 s (48 k-points, spin-polarised) and 9 s (192 k-points) on 4 vCPUs (AMD EPYC).", "r²SCAN relaxation, 2 runs (10 atoms): 9 s (48 k-points, 8 steps) and 9 s (64 k-points, 2 steps) on 4 vCPUs (AMD EPYC).", "r²SCAN single point with band energies, 2 runs (10 atoms, 64 k-points): 8 s (bands at 27 k-points) and 9 s (bands at 78 k-points) on 4 vCPUs (AMD EPYC).", "Together these used 4.3 vCPU-minutes."]}}